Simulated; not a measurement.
{"formula": "Sr2Ca3Rh2", "space_group": "C2/m", "property": "plasma frequency and Fermi velocity", "method": {"name": "r²SCAN", "program": "The DFT code and BoltzTraP2 26.3.1", "known_error": "In our tests on 28 metals, its plasma frequencies missed the measured ones by 13% in the median and were mostly too high, most of all in the magnets Fe and FeSn, at 1.7 and 2.6 times the measured."}, "notes": ["BoltzTraP2 interpolated the bands from 262 irreducible k-points. The sums over the Fermi surface are at 300 K, without spin–orbit coupling. The plasma frequency is Drude's, unscreened. All electrons are taken to have one mean free path λ, which isn't calculated. Correlations that make electrons heavier are left out."], "values": {"plasma_frequency_eV": 3.03, "rms_fermi_velocity_1e5_m_per_s": 4.59, "resistivity_times_mean_free_path_1e-16_ohm_m2": 25.5, "lowest_plasma_frequency_eV": 2.79, "highest_plasma_frequency_eV": 3.42, "resistivity_times_mean_free_path_along_best_axis_1e-16_ohm_m2": 20.9, "resistivity_times_mean_free_path_along_worst_axis_1e-16_ohm_m2": 29.4}, "structure": {"cell": {"a": 12.339, "b": 4.205, "c": 8.903, "beta": 112.97}, "sites": [["Sr", "4i", 0.3351, 0, 0.1954], ["Ca", "2a", 0, 0, 0], ["Ca", "4i", 0.1324, 0, 0.425], ["Rh", "4i", 0.3385, 0, 0.7803]], "relaxed_in": "r²SCAN", "starting_structure": "a calculated one from the Alexandria database"}, "ground_state": {"method": "r²SCAN", "program": "dft", "energy_above_hull_meV_per_atom": 43, "magnetic_order": "none"}, "notes_on_the_results": {"notes": ["The plasma frequency is 3.42 eV at 14° from a, 2.84 at 14° from the normal to the ab plane and 2.79 along b, with a root mean square of 3.03. On their own k-mesh, these sums have 0.51 states per eV and atom at the Fermi level.", "The resistivity times λ is 20.9 × 10⁻¹⁶ Ω m² at 18° from a, 27.9 along b and 29.4 at 18° from the normal to the ab plane, with a harmonic mean of 25.5."]}, "run_times": {"this_property": ["r²SCAN single point with band energies, 3 runs (7 atoms, 240 k-points): from 9 s (bands at 119 k-points) to 14 s (bands at 320 k-points) on 16 vCPUs (AMD EPYC), summing to 34 s.", "BoltzTraP2, band interpolation and Boltzmann transport, 2 runs (7 atoms, 4 bands): 2 s (262 irreducible k-points) and 3 s (119 irreducible k-points) on 4 vCPUs (AMD EPYC).", "Together these used 9.4 vCPU-minutes."]}}